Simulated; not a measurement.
{"formula": "Fe2Nb2O7", "space_group": "C2/m", "property": "altermagnetism and spin splitting", "method": {"name": "r²SCAN+U (U = 2.5 eV on Fe)", "program": "dft", "known_error": "Its classing of a given order agreed with a second analysis for all 137 antiferromagnets in our tests, so it is as sure as the calculated order and structure."}, "notes": ["The remaining notes are on the crystal's structure and ground state.", "In our tests on oxides, the gap in r²SCAN with a U missed measured ones by 0.5 eV on average, and was about as often too wide as too narrow.", "r²SCAN+U can choose the wrong magnetic order, or give one to a crystal that really has none."], "caution": "The crystal's structure or ground state is in some doubt; see the notes after the results.", "structure": {"cell": {"a": 6.61, "b": 8.908, "c": 5.254, "beta": 100.19}, "sites": [["Fe", "4g", 0, 0.3086, 0], ["Nb", "4i", 0.2572, 0, 0.3918], ["O", "2c", 0, 0, 0.5], ["O", "4i", 0.4336, 0, 0.7234], ["O", "8j", 0.2322, 0.1737, 0.1992]], "relaxed_in": "r²SCAN+U (U = 2.5 eV on Fe)", "starting_structure": "a calculated one from the Open Quantum Materials Database"}, "values": {"is_altermagnet": false, "largest_spin_moment_within_a_sphere_μB": 3.46}, "ground_state": {"method": "r²SCAN+U", "program": "dft", "energy_above_hull_meV_per_atom": 62, "magnetic_order": "antiferromagnetic"}, "notes_on_the_results": {"notes": ["In the calculated order, spins are parallel out to 3.41 Å, and opposed in all of the Fe–Fe pairs at 3.47 Å. The real crystal's pattern can be another.", "It isn't an altermagnet, since a translation takes one spin's atoms to the other's, which makes the two spins' bands the same at every k-point. None of the orders that were searched is one.", "The remaining notes are on the crystal's structure and ground state.", "The lowest calculated mixture of competing phases rests on the fitted energy of Fe, with which that metal's compounds are usually off by 0.1 eV for each of its atoms, and seldom by over 0.3. Alloys and other metal-rich compounds of Fe are left out in r²SCAN+U, and one of them might lower the mixture."]}}